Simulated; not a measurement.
{"formula": "BaAu2SnS4", "space_group": "C222_1", "property": "Raman spectrum", "method": {"name": "harmonic modes at Γ, from force constants by displacements in r²SCAN+rVV10, and Born charges and Raman tensors by perturbation theory in r²SCAN, with Placzek's formula for a powder's areas at 532 nm and 300 K, off resonance", "program": "The DFT code, with our own scripts for the modes, their symmetries and their areas", "known_error": "In our tests on 40 insulators, half of 110 measured Raman lines were met within 1.4%, and nine in ten within 7%; the line of largest area was the one that is measured strongest in 8 of 10 crystals (whose spectra we took from memory), and no efficiency was set against a measured one."}, "notes": ["Strongest means of largest area. Widths aren't calculated, and a narrow line may stand taller.", "Only a few kinds of bond are examined in naming a mode's motion, so it may also stretch others.", "Polar modes are given at their transverse frequencies, with only the Raman area that is scattered within about 15 cm⁻¹ of those. Their longitudinal and oblique waves scatter at other frequencies, and are left out of the lines, the total and the shares.", "Stability away from Γ wasn't calculated.", "The values leave out spin–orbit coupling."], "caution": "Some of these results are doubtful; see the notes after them.", "structure": {"cell": {"a": 6.709, "b": 10.991, "c": 10.955}, "sites": [["Ba", "4b", 0, 0.2201, 0.25], ["Au", "8c", 0.003, 0.0932, 0.5971], ["Sn", "4a", 0.499, 0, 0], ["S", "8c", 0.2152, 0.3222, 0.0055], ["S", "8c", 0.2137, 0.4885, 0.3202]], "relaxed_in": "r²SCAN+rVV10", "starting_structure": "a calculated one from the Open Quantum Materials Database"}, "values": {"lines_allowed_by_symmetry": 45, "strongest_line_cm-1": 297, "strongest_line_percent_of_area": 44, "strongest_line_efficiency_1e-9_per_cm_per_sr": 9700, "total_efficiency_1e-9_per_cm_per_sr": 22000, "lines": [{"frequency_cm-1": 30, "symmetry": "B1", "area_percent_of_strongest": null, "kinetic_energy_and_motion": "Au 73%"}, {"frequency_cm-1": 42, "symmetry": "A", "area_percent_of_strongest": null, "kinetic_energy_and_motion": "Au 60%, S 21%, Sn 17%"}, {"frequency_cm-1": 43, "symmetry": "B3", "area_percent_of_strongest": null, "kinetic_energy_and_motion": "Ba 62%, Au 22%"}, {"frequency_cm-1": 47, "symmetry": "B2", "area_percent_of_strongest": null, "kinetic_energy_and_motion": "Au 92%"}, {"frequency_cm-1": 51, "symmetry": "B1", "area_percent_of_strongest": "<1", "kinetic_energy_and_motion": "Ba 85%"}, {"frequency_cm-1": 52, "symmetry": "A", "area_percent_of_strongest": 20, "kinetic_energy_and_motion": "Au 68%, Ba 24%"}, {"frequency_cm-1": 58, "symmetry": "B3", "area_percent_of_strongest": 2, "kinetic_energy_and_motion": "Au 86%"}, {"frequency_cm-1": 59, "symmetry": "B1", "area_percent_of_strongest": 3, "kinetic_energy_and_motion": "Au 43%, Ba 40%"}, {"frequency_cm-1": 64, "symmetry": "B2", "area_percent_of_strongest": 6, "kinetic_energy_and_motion": "Ba 41%, Au 40%"}, {"frequency_cm-1": 67, "symmetry": "A", "area_percent_of_strongest": 11, "kinetic_energy_and_motion": "Ba 60%, Au 35%"}, {"frequency_cm-1": 71, "symmetry": "B1", "area_percent_of_strongest": 3, "kinetic_energy_and_motion": "Au 48%, Ba 25%, Sn 17%"}, {"frequency_cm-1": 75, "symmetry": "B1", "area_percent_of_strongest": "<1", "kinetic_energy_and_motion": "Au 44%, Sn 42%"}, {"frequency_cm-1": 76, "symmetry": "B2", "area_percent_of_strongest": 11, "kinetic_energy_and_motion": "Sn 55%, Ba 19%, S 17%"}, {"frequency_cm-1": 79, "symmetry": "B3", "area_percent_of_strongest": 4, "kinetic_energy_and_motion": "Au 99%"}, {"frequency_cm-1": 79, "symmetry": "B2", "area_percent_of_strongest": 2, "kinetic_energy_and_motion": "Au 82%"}, {"frequency_cm-1": 80, "symmetry": "A", "area_percent_of_strongest": 1, "kinetic_energy_and_motion": "Au 95%"}, {"frequency_cm-1": 89, "symmetry": "B3", "area_percent_of_strongest": "<1", "kinetic_energy_and_motion": "Ba 93%"}, {"frequency_cm-1": 97, "symmetry": "B1", "area_percent_of_strongest": "<1", "kinetic_energy_and_motion": "Sn 55%, S 23%"}, {"frequency_cm-1": 99, "symmetry": "B2", "area_percent_of_strongest": "<1", "kinetic_energy_and_motion": "Sn 59%, S 19%"}, {"frequency_cm-1": 122, "symmetry": "A", "area_percent_of_strongest": "<1", "kinetic_energy_and_motion": "Sn 64%, Au 21%"}, {"frequency_cm-1": 125, "symmetry": "B3", "area_percent_of_strongest": 2, "kinetic_energy_and_motion": "Sn 64%, Au 19%, S 16%"}, {"frequency_cm-1": 152, "symmetry": "B3", "area_percent_of_strongest": "<1", "kinetic_energy_and_motion": "S 88%"}, {"frequency_cm-1": 154, "symmetry": "A", "area_percent_of_strongest": 6, "kinetic_energy_and_motion": "S 93%"}, {"frequency_cm-1": 156, "symmetry": "B1", "area_percent_of_strongest": "<1", "kinetic_energy_and_motion": "S 84%"}, {"frequency_cm-1": 160, "symmetry": "B2", "area_percent_of_strongest": 2, "kinetic_energy_and_motion": "S 94%"}, {"frequency_cm-1": 177, "symmetry": "B3", "area_percent_of_strongest": 1, "kinetic_energy_and_motion": "S 95%"}, {"frequency_cm-1": 183, "symmetry": "A", "area_percent_of_strongest": 1, "kinetic_energy_and_motion": "S 95%"}, {"frequency_cm-1": 186, "symmetry": "B1", "area_percent_of_strongest": "<1", "kinetic_energy_and_motion": "S 88%"}, {"frequency_cm-1": 195, "symmetry": "B2", "area_percent_of_strongest": "<1", "kinetic_energy_and_motion": "S 93%"}, {"frequency_cm-1": 297, "symmetry": "A", "area_percent_of_strongest": 100, "kinetic_energy_and_motion": "S 99%"}, {"frequency_cm-1": 300, "symmetry": "B1", "area_percent_of_strongest": 2, "kinetic_energy_and_motion": "S 94%; stretches Au–S"}, {"frequency_cm-1": 301, "symmetry": "B3", "area_percent_of_strongest": 1, "kinetic_energy_and_motion": "S 99%; stretches Sn–S"}, {"frequency_cm-1": 301, "symmetry": "B2", "area_percent_of_strongest": "<1", "kinetic_energy_and_motion": "S 87%; stretches Au–S"}, {"frequency_cm-1": 303, "symmetry": "B1", "area_percent_of_strongest": "<1", "kinetic_energy_and_motion": "S 76%; stretches Au–S"}, {"frequency_cm-1": 307, "symmetry": "B3", "area_percent_of_strongest": 3, "kinetic_energy_and_motion": "S 94%; stretches Au–S"}, {"frequency_cm-1": 309, "symmetry": "A", "area_percent_of_strongest": 14, "kinetic_energy_and_motion": "S 90%; stretches Au–S"}, {"frequency_cm-1": 321, "symmetry": "B3", "area_percent_of_strongest": "<1", "kinetic_energy_and_motion": "S 85%; stretches Au–S"}, {"frequency_cm-1": 324, "symmetry": "B2", "area_percent_of_strongest": "<1", "kinetic_energy_and_motion": "S 81%, Sn 17%; stretches Sn–S"}, {"frequency_cm-1": 331, "symmetry": "B3", "area_percent_of_strongest": 1, "kinetic_energy_and_motion": "S 83%, Sn 16%; stretches Sn–S"}, {"frequency_cm-1": 332, "symmetry": "B1", "area_percent_of_strongest": 2, "kinetic_energy_and_motion": "S 82%; stretches Sn–S and Au–S"}, {"frequency_cm-1": 336, "symmetry": "A", "area_percent_of_strongest": 5, "kinetic_energy_and_motion": "S 84%, Sn 16%; stretches Sn–S"}, {"frequency_cm-1": 339, "symmetry": "B1", "area_percent_of_strongest": "<1", "kinetic_energy_and_motion": "S 83%, Sn 16%; stretches Sn–S"}, {"frequency_cm-1": 341, "symmetry": "B2", "area_percent_of_strongest": 1, "kinetic_energy_and_motion": "S 82%; stretches Au–S and Sn–S"}, {"frequency_cm-1": 348, "symmetry": "A", "area_percent_of_strongest": 1, "kinetic_energy_and_motion": "S 92%; stretches Au–S"}, {"frequency_cm-1": 352, "symmetry": "B2", "area_percent_of_strongest": 10, "kinetic_energy_and_motion": "S 87%; stretches Sn–S and Au–S"}], "optical_modes_by_where_symmetry_allows_them": {"Raman": "11A", "Raman and infrared": "12B1 + 11B2 + 11B3"}, "mean_electronic_permittivity": 6.86}, "ground_state": {"method": "r²SCAN+rVV10", "program": "dft", "energy_above_hull_meV_per_atom": 0, "magnetic_order": "none"}, "notes_on_the_results": {"notes": ["Its lines under 50 cm⁻¹ aren't counted among the strongest, in the shares or in the efficiencies. They lie close to the laser's own line, and their areas go nearly as the inverse square of an unsure frequency. As calculated, and in percent of the strongest line above 50 cm⁻¹, those areas are under 1 at 30, 5 at 42, under 1 at 43 and 2 at 47 cm⁻¹.", "In the vibration at 297 cm⁻¹, with the largest move of an atom taken as 0.1 Å, the first-order changes of length include +0.02 to +0.06 Å for Au–S (2.32 to 2.33 Å long), +0.07 to +0.09 Å for Sn–S (2.43 to 2.44 Å long) and −0.04 to −0.01 Å for Ba–S (3.24 to 3.42 Å long, and changing most at 3.28).", "For the three strongest lines above 50 cm⁻¹, the sites with at least 15% of the kinetic energy are: S1 (50%) and S2 (49%) in the A line at 297 cm⁻¹; Au (68%) and Ba (24%) in the A line at 52 cm⁻¹; S1 (84%) in the A line at 309 cm⁻¹. An element's sites are numbered in the structure's order.", "With a least direct gap of only 1.33 eV in r²SCAN+rVV10, the Raman strengths are rough, and in our test a gap of 1.2 eV gave ZnO the wrong strongest line. They grow fast as a gap narrows, so any error in the gap shows in them, and a laser of 2.33 eV that is near the real gap, or above it, gives other strengths, by resonance.", "The remaining notes are on the crystal's structure and ground state.", "At its size, the gap in r²SCAN+rVV10 is typically 20 to 40% too narrow, by our tests, and can be under half the real one."]}, "run_times": {"this_property": ["r²SCAN+rVV10 finite-difference Γ-point phonons with their ground state (16 atoms, 75 k-points): 3.9 min on 16 vCPUs (AMD EPYC).", "r²SCAN DFPT permittivity and Born charges with their ground state (16 atoms, 75 k-points, further k-points of its own for the field's response): 72 s on 16 vCPUs (AMD EPYC).", "r²SCAN DFPT Raman tensors and χ⁽²⁾ with their ground state (16 atoms, 48 k-points, 196-point k-mesh for the density and further k-points of its own for the field's response): 9.8 min on 16 vCPUs (AMD EPYC).", "Together these used 3.9 vCPU-hours."]}}